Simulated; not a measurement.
{"material": "amorphous SiO₂/largely crystalline HfO₂ with an oxide layer of 75% Li and 25% Eu", "family": "dipole layers between amorphous silica and largely crystalline hafnia", "design": {"dopant": "Li", "codopant": "Eu", "share": 25}, "added_cations_1e14_per_cm2": {"Eu": 1.81, "Li": 5.44}, "method": "Learned potentials made this structure. NEP89 quenched the two films, and PET-MAD relaxed them, and then, with every mass set to 25 u, melted the middle of the stack at 5000 K, held it at 3200 K for 4.5 ps, cooled it to 1400 K in 9 ps and then to 100 K, and relaxed it. r²SCAN in VASP at 420 eV (PAW, Γ point, dipole correction) then relaxed it for up to 12 steps, towards 0.12 eV/Å. Atoms tagged 0 stayed where the potentials put them, and those tagged 2 moved as one body. A threshold shift is the vacuum step of a blank, which is the same stack with a layer of HfO₂, less this stack's. The learned potential is poor for open 4f shells, so it melted Y in place of Eu, and only the DFT relaxation tells the two apart. There Eu is trivalent, with its 4f electrons held in the core, so their levels are left out of the gap. Our DFT code has no PAW file of Eu, Gd or Yb with 4f in the core, so VASP calculated these cells. The undoped ones are our DFT code's.", "check_against_measurements": "This method missed its check: for six elements, differences between mean shifts were 0.32 V off, where 0.25 was allowed and predicting no change gives 0.44. That supports a large change's direction, and not its size. The other quantities are unchecked. No measured shift was compared for Eu. No measured shift was compared for Li.", "limits": "There is no silicon channel, gate metal or fixed charge, and the layer was put at the interface by hand. The potentials have no explicit long-range electrostatics. PET-MAD's energies favour large dipoles more than r²SCAN's do, so it probably exaggerates differences between layers. The slab's free faces can set its gap. The melt's height is fixed by an assumed volume for each oxide, which the added thickness mostly repeats.", "note": "This is one small glass. Its step scatters from glass to glass by 0.6 to 1.2 V, depending on the layer, so only the mean of many is a prediction. A state's shares are of its weight inside VASP's PAW spheres, and another division would give other shares.", "zero_of_the_shifts": "The blank only adds HfO₂ to HfO₂, which should shift nothing, yet its vacuum step lies 0.26 ± 0.05 V from that of the stack with no layer, for an unknown cause. So the zero of these shifts is unsure by about that much, and those from the blank were mostly more negative than the measured ones.", "threshold_shift_of_all_cells_V": {"mean": -0.708, "standard_error": 0.075, "cells": 128, "mean_from_the_stack_with_no_layer": -0.443}, "r2SCAN": {"vacuum_step_hafnia_less_silica_eV": -1.992, "slab_gap_eV": 2.993, "highest_filled_state_shares": {"Si": 0.01, "O": 0.98, "Hf": 0.0, "Eu": 0.01, "Li": 0.0}, "lowest_empty_state_shares": {"Si": 0.0, "O": 0.16, "Hf": 0.84, "Eu": 0.0, "Li": 0.0}, "threshold_shift_V": 0.599, "largest_force_left_eV_per_angstrom": 0.177, "dopants": {"Eu": {"effective_coordination_number": 4.78, "oxygen_bond_angstrom": 2.278, "share_of_its_oxygens_on_Si": 0.9, "share_of_its_oxygens_on_Hf": 0.3}, "Li": {"effective_coordination_number": 3.05, "oxygen_bond_angstrom": 1.99, "share_of_its_oxygens_on_Si": 0.89, "share_of_its_oxygens_on_Hf": 0.39}}, "Si_O_Si_bridges": 39, "oxygens_on_one_Si": 18, "O_O_bonds": 0}, "structure_from_the_learned_potentials": {"cell_angstrom": [10.5, 10.5, 28.0], "elements": "Si O O O O O O O O O Si Si O Si O O O O O Si O O Si Si Si O O Si O O O O O Si Si Si Si O O O Si O Si O O Si O Si O O O O O O O Si Si O O Si O Si Si O O Si O O O O O Si Hf Hf O Hf Hf O O O Hf O Hf O O O O O O O O O O O Hf Hf O O O O O O O O O O O Hf O O O Hf O Hf Hf O Hf O O Hf O Hf Hf O O Hf O O Hf O O Hf Hf O Hf O O O Hf O Hf O O Hf Eu O Li O Eu O O O Li Li Li O Li Li", "tags": "01001000000011111010000110011010001111010101011010101011001001100001111011121212221222222221112211222112122112121211121212221112211121211112122111111111111111", "positions_angstrom": [[1.001, 0.464, 6.298], [1.353, 1.481, 14.279], [0.733, 9.462, 5.671], [10.414, 1.648, 5.956], [9.424, 1.163, 13.2], [9.079, 9.995, 8.635], [3.467, 5.588, 7.51], [7.79, 6.24, 5.31], [2.524, 7.428, 5.685], [0.857, 7.606, 7.623], [3.625, 1.691, 6.761], [9.263, 5.832, 5.892], [5.212, 4.125, 11.664], [4.722, 7.687, 13.656], [6.277, 1.93, 12.598], [4.915, 1.799, 10.277], [8.465, 6.543, 11.363], [1.061, 4.887, 7.859], [2.031, 9.658, 12.59], [0.24, 6.236, 8.252], [2.949, 3.075, 7.248], [9.174, 3.035, 7.989], [0.988, 7.881, 6.02], [9.219, 5.355, 10.526], [0.223, 4.906, 13.957], [4.939, 6.402, 5.362], [7.831, 2.153, 5.932], [10.309, 1.864, 14.346], [10.452, 6.243, 9.818], [4.55, 7.909, 7.442], [4.59, 9.649, 10.066], [6.599, 3.22, 7.989], [0.977, 0.293, 7.904], [2.572, 4.368, 8.122], [5.907, 2.734, 11.218], [0.049, 0.073, 9.269], [9.178, 7.179, 12.678], [7.178, 9.124, 10.5], [10.41, 6.859, 5.3], [5.335, 8.124, 12.198], [3.802, 6.824, 6.477], [7.38, 2.65, 10.368], [9.294, 2.764, 6.366], [8.082, 4.911, 9.446], [5.089, 1.95, 6.094], [5.664, 8.539, 10.721], [2.657, 4.213, 9.718], [7.906, 3.385, 8.966], [10.11, 3.464, 14.451], [3.947, 0.714, 7.995], [6.683, 0.567, 14.828], [9.305, 6.053, 7.517], [10.368, 1.379, 10.12], [6.349, 5.993, 7.472], [2.399, 7.507, 10.974], [5.927, 1.87, 14.205], [7.565, 9.588, 8.966], [6.233, 4.165, 5.535], [0.885, 9.402, 10.122], [6.339, 5.727, 5.865], [6.504, 0.295, 8.74], [4.986, 0.554, 9.256], [1.346, 8.621, 11.531], [2.498, 0.951, 5.85], [7.126, 8.416, 7.946], [6.422, 2.822, 6.402], [9.533, 4.225, 5.64], [9.84, 4.037, 11.149], [5.52, 7.23, 9.746], [1.487, 4.854, 12.99], [4.343, 1.443, 14.358], [5.906, 7.376, 8.177], [1.754, 3.056, 18.626], [7.0, 4.083, 16.823], [5.651, 8.778, 16.872], [8.863, 6.996, 22.271], [2.11, 0.057, 17.924], [1.86, 8.25, 20.687], [3.41, 9.195, 18.864], [1.863, 0.275, 20.882], [3.612, 9.662, 21.171], [5.362, 8.25, 20.689], [6.963, 7.372, 16.097], [0.115, 5.846, 22.695], [3.612, 3.039, 22.642], [8.862, 5.523, 20.885], [0.112, 8.286, 22.644], [5.361, 2.999, 20.686], [7.108, 3.038, 22.641], [7.112, 8.288, 22.646], [3.614, 0.599, 22.695], [8.573, 8.618, 16.324], [0.565, 5.674, 15.38], [0.065, 7.966, 12.3], [3.612, 4.411, 21.171], [0.112, 9.66, 21.173], [1.881, 4.273, 17.074], [8.987, 3.489, 17.168], [0.113, 3.037, 22.64], [7.111, 0.598, 22.7], [1.863, 3.0, 20.686], [8.456, 10.318, 18.489], [0.566, 1.484, 18.121], [3.613, 5.848, 22.698], [10.443, 6.838, 18.187], [8.861, 8.25, 20.689], [5.364, 0.274, 20.881], [8.953, 1.494, 17.564], [3.594, 4.045, 19.096], [5.361, 5.525, 20.882], [3.646, 6.57, 19.066], [7.112, 9.661, 21.175], [9.604, 1.112, 15.723], [1.864, 6.995, 22.269], [5.252, 2.638, 18.613], [8.189, 5.759, 16.515], [5.222, 7.824, 18.53], [8.861, 0.274, 20.886], [0.613, 9.267, 18.689], [5.363, 1.746, 22.269], [7.231, 7.641, 18.62], [8.862, 1.746, 22.271], [5.362, 6.996, 22.271], [7.111, 5.849, 22.695], [3.357, 1.557, 18.424], [2.82, 0.136, 14.165], [4.885, 3.665, 16.948], [0.113, 0.598, 22.696], [1.863, 1.747, 22.269], [5.53, 6.188, 17.166], [0.239, 4.299, 19.046], [1.857, 7.532, 18.646], [7.111, 4.411, 21.17], [8.267, 8.17, 13.529], [0.113, 4.411, 21.17], [2.382, 10.176, 16.093], [6.901, 1.96, 17.577], [5.973, 6.974, 14.452], [9.006, 8.451, 18.28], [1.865, 5.525, 20.879], [10.24, 5.12, 17.109], [3.608, 8.289, 22.641], [8.861, 3.0, 20.687], [3.684, 5.285, 17.43], [8.485, 10.083, 14.374], [4.199, 9.046, 14.35], [9.235, 2.172, 11.467], [3.637, 6.511, 13.514], [3.028, 5.422, 11.601], [6.66, 4.158, 18.874], [9.468, 5.81, 13.494], [6.448, 3.299, 14.88], [5.905, 4.758, 13.417], [0.677, 3.102, 10.185], [2.207, 6.631, 14.906], [2.546, 6.942, 16.871], [2.8, 8.62, 9.411], [5.254, 10.06, 15.606]]}, "structure_after_r2SCAN": {"cell_angstrom": [10.5, 10.5, 28.0], "elements": "Si O O O O O O O O O Si Si O Si O O O O O Si O O Si Si Si O O Si O O O O O Si Si Si Si O O O Si O Si O O Si O Si O O O O O O O Si Si O O Si O Si Si O O Si O O O O O Si Hf Hf O Hf Hf O O O Hf O Hf O O O O O O O O O O O Hf Hf O O O O O O O O O O O Hf O O O Hf O Hf Hf O Hf O O Hf O Hf Hf O O Hf O O Hf O O Hf Hf O Hf O O O Hf O Hf O O Hf Eu O Li O Eu O O O Li Li Li O Li Li", "tags": "01001000000011111010000110011010001111010101011010101011001001100001111011121212221222222221112211222112122112121211121212221112211121211112122111111111111111", "positions_angstrom": [[1.001, 0.464, 6.298], [1.946, 1.498, 14.224], [0.733, 9.462, 5.671], [10.414, 1.648, 5.956], [10.014, 1.197, 13.07], [9.079, 9.995, 8.635], [3.467, 5.588, 7.51], [7.79, 6.24, 5.31], [2.524, 7.428, 5.685], [0.857, 7.606, 7.623], [3.625, 1.691, 6.761], [9.263, 5.832, 5.892], [5.436, 4.075, 11.638], [4.986, 7.482, 13.64], [6.452, 1.781, 12.487], [4.939, 1.777, 10.285], [8.512, 6.484, 11.444], [1.061, 4.887, 7.859], [2.187, 9.601, 12.693], [0.24, 6.236, 8.252], [2.949, 3.075, 7.248], [9.174, 3.035, 7.989], [0.988, 7.881, 6.02], [9.234, 5.323, 10.52], [0.731, 4.833, 13.766], [4.939, 6.402, 5.362], [7.831, 2.153, 5.932], [10.884, 1.846, 14.253], [10.424, 6.26, 9.815], [4.55, 7.909, 7.442], [4.612, 9.632, 10.081], [6.599, 3.22, 7.989], [0.977, 0.293, 7.904], [2.572, 4.368, 8.122], [6.027, 2.646, 11.177], [0.052, 0.112, 9.262], [9.348, 7.083, 12.681], [7.204, 9.099, 10.494], [10.41, 6.859, 5.3], [5.459, 7.997, 12.158], [3.802, 6.824, 6.477], [7.461, 2.568, 10.319], [9.294, 2.764, 6.366], [8.055, 4.909, 9.477], [5.089, 1.95, 6.094], [5.691, 8.514, 10.703], [2.703, 4.164, 9.699], [7.906, 3.385, 8.966], [10.645, 3.448, 14.453], [3.947, 0.714, 7.995], [7.349, 0.37, 14.537], [9.305, 6.053, 7.517], [10.403, 1.44, 10.078], [6.349, 5.993, 7.472], [2.372, 7.54, 10.973], [6.452, 1.671, 14.119], [7.565, 9.588, 8.966], [6.233, 4.165, 5.535], [0.922, 9.49, 10.17], [6.339, 5.727, 5.865], [6.504, 0.295, 8.74], [4.984, 0.539, 9.251], [1.411, 8.703, 11.564], [2.498, 0.951, 5.85], [7.126, 8.416, 7.946], [6.422, 2.822, 6.402], [9.533, 4.225, 5.64], [9.856, 4.016, 11.146], [5.512, 7.198, 9.74], [1.827, 4.581, 12.654], [4.917, 1.155, 14.516], [5.906, 7.376, 8.177], [2.466, 2.872, 18.303], [7.653, 3.962, 16.601], [6.408, 8.535, 16.509], [9.572, 6.68, 21.948], [2.688, -0.144, 17.812], [2.568, 7.934, 20.364], [4.086, 8.967, 18.581], [2.571, -0.04, 20.558], [4.32, 9.346, 20.847], [6.07, 7.934, 20.366], [7.65, 7.189, 15.619], [0.824, 5.53, 22.372], [4.32, 2.724, 22.319], [9.571, 5.208, 20.562], [0.821, 7.97, 22.32], [6.069, 2.684, 20.362], [7.816, 2.722, 22.318], [7.82, 7.973, 22.323], [4.322, 0.283, 22.372], [9.309, 8.385, 16.062], [1.186, 5.63, 15.128], [-0.016, 8.24, 12.337], [4.321, 4.095, 20.847], [0.821, 9.345, 20.85], [2.546, 4.131, 16.777], [9.591, 3.35, 17.011], [0.821, 2.722, 22.317], [7.82, 0.283, 22.377], [2.571, 2.685, 20.362], [9.176, 10.098, 18.174], [1.223, 1.304, 17.956], [4.321, 5.533, 22.375], [11.168, 6.625, 17.87], [9.57, 7.935, 20.366], [6.072, -0.041, 20.558], [9.598, 1.36, 17.443], [4.281, 3.823, 18.782], [6.07, 5.209, 20.559], [4.339, 6.329, 18.762], [7.82, 9.345, 20.852], [10.202, 1.023, 15.587], [2.572, 6.68, 21.946], [5.902, 2.383, 18.296], [8.845, 5.597, 16.189], [5.947, 7.586, 18.17], [9.57, -0.042, 20.563], [1.24, 9.036, 18.555], [6.071, 1.43, 21.946], [7.906, 7.514, 18.416], [9.57, 1.431, 21.947], [6.07, 6.68, 21.948], [7.819, 5.534, 22.372], [4.02, 1.334, 18.114], [3.266, 0.001, 14.169], [5.555, 3.466, 16.678], [0.821, 0.283, 22.373], [2.572, 1.432, 21.946], [6.276, 5.953, 16.904], [0.942, 4.069, 18.748], [2.579, 7.314, 18.348], [7.819, 4.096, 20.847], [8.382, 7.842, 13.731], [0.822, 4.096, 20.847], [2.636, 9.933, 15.967], [7.545, 1.72, 17.351], [6.207, 6.597, 14.285], [9.697, 8.222, 17.982], [2.573, 5.21, 20.556], [10.898, 4.91, 16.823], [4.317, 7.974, 22.318], [9.57, 2.684, 20.364], [4.386, 5.09, 17.113], [9.227, 9.911, 14.165], [4.569, 8.872, 14.355], [9.344, 2.176, 11.45], [3.779, 6.444, 13.473], [3.385, 5.446, 11.443], [7.336, 3.922, 18.616], [9.988, 5.778, 13.345], [7.072, 3.097, 14.696], [6.3, 4.679, 13.335], [0.867, 3.125, 10.376], [2.61, 6.788, 14.871], [3.317, 6.797, 16.596], [2.679, 8.63, 9.33], [5.885, 9.898, 15.34]]}, "run_times": ["melt and quench of 2 cells with the learned potential PET-MAD, 64 runs (158 atoms): 2,385 to 8,023 s each on 4 vCPUs (AMD EPYC, Intel Xeon).", "r²SCAN relaxation in VASP, 128 runs (158 atoms): 841 to 3,343 s each on 16 vCPUs (AMD EPYC, Intel Xeon).", "HSE06 single point in VASP, 4 runs (158 atoms): 1,158 to 1,667 s each on 16 vCPUs (AMD EPYC, Intel Xeon)."]}